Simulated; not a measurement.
{"step": "Ta((CH3)3CN)(N(CH3)2)3* → Ta(N(CH3)2)3* + (CH3)3CN*", "face": "ε-TaN(10-11)", "about": "Part of a network of reactions for the thermal atomic layer deposition of TaN on itself. The slab was cut from the crystal at rev-vdW-DF2's lattice (a = 5.210, c = 2.913 Å), and is 9.2 Å thick, with its lowest 58% of atoms held and N outermost. In rev-vdW-DF2 it had the lowest surface energy of 12 endings with the film's own formula, of 4 low-index faces that aren't polar, each in its smallest cell. In rev-vdW-DF2's tests of this slab with Cl, CO and an adatom, a finer k-mesh than the energies' moved an energy of adsorption by up to 0.02 eV (0.7%), a wider cell (where the site was the same) by 0.006 eV (0.3%), and more held layers by 0.03 eV (1.1%), where the percentages are of those energies' mean size. Vibrations are taken on a rigid slab, so by the reduced mass the stretch of a bond to one of its N, other than H's, can be a quarter or more too low. The film is taken to be this form of the crystal, though it may grow in another, or be amorphous.", "method": "Plane-wave PAW DFT in our DFT code. rev-vdW-DF2 made the structures and vibrations, from starts that learned potentials proposed, and r²SCAN+rVV10, optB88-vdW and RPBE are single points on those structures. optB88-vdW is close kin to rev-vdW-DF2, so their agreement shows little, and RPBE has no dispersion, so it binds large fragments too weakly. A star marks what is adsorbed. Each fragment is alone in its cell on a clean face, where a film that grows is crowded and rough. Energies are electronic, with no zero-point energy unless they say so. The slab is Ta84N84, with its lowest 98 atoms held, in a cell of 1.96 nm² by 27.5 Å, with a dipole correction. Its k-mesh is 2×2 shifted for structures and 2×2 shifted for energies, which are extrapolated from a Gaussian smearing of 0.2 eV. Each energy had a search for lower electronic states. rev-vdW-DF2's also tested for a magnet, and the other methods have spin only where it found one. Wavenumbers are with the slab held still, so by the reduced mass the stretch of a bond to one of its atoms is too low, by up to about half where that atom is much the lighter. Reactants and products are each at their lowest found, and apart, from runs that aren't among those timed here. For a metal complex that any cycle doses, a whole silane, H2, O2, O3 and N2O, that is only among the forms in which it lands from the gas. Free molecules and solids were relaxed in rev-vdW-DF2 too, in cells and meshes of their own, and each method has one cutoff for them and the slab. Atoms count as bonded within 1.22 times the sum of their covalent radii plus 0.1 Å, and hollows of different stacking aren't told apart.", "search": "The learned potential PET-MAD began 36 scans and 80 guesses with the bonds half made, and refined the lowest, which it also tried at 24 other places. Another learned potential climbed from 32 copies of the lowest tops. DFT tried 2 of the lowest paths, and a lower one may exist. Moves between sites and conformers are taken to be faster than the step. One calculator jumped between all these structures, which is the likely cause of any warning on its trajectory's energy.", "known_errors": ["Against 15 barriers of small molecules on Ru, Rh, Ir and NiAl, derived from measurements (three are those of functionals that match molecular beams, one of them RPBE), the mean absolute error was 0.41 eV (46% of the mean size) in rev-vdW-DF2, 0.50 (55%) in r²SCAN+rVV10, 0.35 (39%) in optB88-vdW and 0.16 (18%) in RPBE. On average rev-vdW-DF2 put the 7 from the gas 0.56 eV (77%) too low, the 5 splittings on the surface 0.29 eV (31%) too low and the 3 recombinations 0.28 eV (22%) too high. In rev-vdW-DF2, 29 differences between them of over 0.2 eV (0.87 on average) were 58% off, and 86% had the right sign. So rev-vdW-DF2 missed our pass mark (0.2 eV and 25%, with differences under 50% off and 85% right in sign). RPBE met it. Trends between faces are barely tested. No measured case had a halogen, a precursor or a large ligand, or was on Mo or a silicide.", "In all 26 whole reactions that were checked against tabulated enthalpies (of metal halides, carbonyls and RuO₄), all four methods put the way from the gaseous precursor to the film too far uphill, by a mean 1.6 to 1.9 eV a molecule (47% to 57% of the mean size). Their spread doesn't show this error, and how it's shared among the steps is unknown.", "A random 162 steps were searched again on PET-MAD alone, about three times as hard and from another seed. In rev-vdW-DF2 its top was over 0.1 eV lower (about 14% of a typical barrier) in 24, and that much higher in 11. Only 10 of the lower ones were converged saddles that lead to the products, and those were at most 0.5 eV lower.", "As a test of the program alone, VASP made r²SCAN+rVV10 single points on the same structures for 1099 steps of smaller fragments without spin. Its barriers differed from our DFT code's by a mean 0.004 eV (0.6% of their mean size), and by at most 0.03."], "outcome": "The top is a saddle that was converged on DFT's forces, with a negative curvature along its mode. DFT relaxations from its two sides gave the structures before and after it. Those could stop at 0.05 eV/Å, so either may be a shelf and no true minimum.", "top_above_the_reactants_eV": {"rev-vdW-DF2": 1.14, "r²SCAN+rVV10": 1.25, "optB88-vdW": 1.15, "RPBE": 1.41, "range": "0.27 eV, 22% of their mean size (0.11 eV without RPBE)"}, "top_above_the_free_molecule_eV": {"rev-vdW-DF2": -2.89, "r²SCAN+rVV10": -3.34, "optB88-vdW": -3.16, "RPBE": 0.37, "range": "3.71 eV, 152% of their mean size (0.45 eV without RPBE)", "signs": "differ, but only by RPBE's"}, "reaction_energy_eV": {"rev-vdW-DF2": -1.48, "r²SCAN+rVV10": -1.48, "optB88-vdW": -1.42, "RPBE": -1.3, "range": "0.18 eV, 13% of their mean size (0.06 eV without RPBE)", "signs": "agree"}, "rates": {"about": "By transition-state theory, at kT/h over the highest in free energy of the top and the two sides, with no tunnelling, diffusion or count of equivalent paths. Where two fragments meet, a constant is per site, and is to be multiplied by both coverages. The adsorbate's atoms vibrate harmonically on a rigid slab, with imaginary modes and those under 50 cm⁻¹ raised to that, which understates the entropy of what is loosely bound.", "°C": [200, 300, 400], "forward": {"rev-vdW-DF2_zero_point_change_to_the_top_eV": -0.06, "rev-vdW-DF2_prefactor_over_the_top_at_300_°C_per_s": "4.8e+12", "log10_rate_constant_per_s": {"rev-vdW-DF2": [1.1, 3.2, 4.7], "r²SCAN+rVV10": [0.0, 2.3, 3.9], "optB88-vdW": [1.1, 3.1, 4.6], "RPBE": [-1.7, 0.8, 2.7], "range": [2.8, 2.4, 2.0], "range_without_RPBE": [1.1, 0.9, 0.8]}}, "backward": {"rev-vdW-DF2_zero_point_change_to_the_top_eV": 0.03, "rev-vdW-DF2_prefactor_over_the_top_at_300_°C_per_s": "5.7e+11", "log10_rate_constant_per_s": {"rev-vdW-DF2": [-16.5, -11.5, -8.1], "r²SCAN+rVV10": [-17.6, -12.5, -8.9], "optB88-vdW": [-15.9, -11.1, -7.7], "RPBE": [-17.5, -12.4, -8.8], "range": [1.7, 1.4, 1.2], "range_without_RPBE": [1.7, 1.4, 1.2]}}, "from_the_gas": {"about": "Of an ideal gas that is trapped at every collision, and then either leaves or takes this step, on 15 sites a nm².", "collisions_per_site_and_s_at_10_Pa": [4100.0, 3700.0, 3500.0], "log10_chance_per_collision": {"rev-vdW-DF2": [0.0, 0.0, 0.0], "r²SCAN+rVV10": [0.0, 0.0, 0.0], "optB88-vdW": [0.0, 0.0, 0.0], "RPBE": [-14.6, -13.7, -13.0], "range": [14.6, 13.7, 13.0], "range_without_RPBE": [0.0, 0.0, 0.0]}}}, "in_rev-vdW-DF2": {"apart": {"Ta((CH3)3CN)(N(CH3)2)3*": "Ta to 4 Ta; N to 1 Ta (×2)", "Ta(N(CH3)2)3*": "Ta to 1 N and 4 Ta; N to 1 Ta (×2)", "(CH3)3CN*": "N to 3 Ta"}, "along_the_path": {"before": {"eV_against_the_top_on_the_structures_mesh": -0.06, "parting_Ta1–N15_Å": 2.19, "bonded": "Ta to 1 N and 2 Ta; N to 2 Ta; N to 1 Ta"}, "top": {"eV_against_the_top_on_the_structures_mesh": 0.0, "parting_Ta1–N15_Å": 2.7, "bonded": "Ta to 1 N and 2 Ta; N to 2 Ta; N to 1 Ta"}, "after": {"eV_against_the_top_on_the_structures_mesh": -0.86, "parting_Ta1–N15_Å": 4.78, "bonded": "Ta to 1 N and 2 Ta; N to 2 Ta; N to 1 Ta"}}, "at_the_top": {"bonds_to_the_slab_Å": {"Ta1–N(s)": [1.94], "Ta1–Ta(s)": [3.14, 3.21], "N15–Ta(s)": [2.06, 2.68], "N29–Ta(s)": [2.28]}, "own_bonds_Å": {"C2–C6": 1.54, "C6–C7": 1.54, "C6–C11": 1.55, "Ta1–N15": 2.7, "C6–N15": 1.52, "Ta1–N20": 1.99, "C16–N20": 1.46, "N20–C21": 1.46, "Ta1–N29": 2.2, "C25–N29": 1.48, "N29–C30": 1.48, "Ta1–N38": 1.98, "C34–N38": 1.46, "N38–C39": 1.46}, "bader_charge_e": -0.21, "bader_charges_e": {"Ta1": 2.3, "C2": 0.03, "C6": 0.32, "C7": -0.01, "C11": 0.01, "N15": -1.28, "C16": 0.32, "N20": -1.13, "C21": 0.32, "C25": 0.28, "N29": -1.18, "C30": 0.28, "C34": 0.32, "N38": -1.14, "C39": 0.34}, "work_function_eV": {"clean": 4.27, "with_it": 3.25}, "d_band_centre_of_the_bonded_atoms_when_clean_eV": 0.84, "largest_move_of_a_slab_atom_Å": 0.32, "wavenumbers_cm-1": "69i 47 60 68 86 88 102 111 117 129 140 148 172 172 175 185 192 199 220 228 233 239 245 259 263 268 275 290 311 312 323 334 359 366 375 388 407 414 437 488 493 537 539 549 741 831 884 894 909 931 939 952 990 999 1001 1022 1034 1052 1053 1069 1092 1104 1110 1115 1123 1124 1127 1171 1176 1195 1228 1233 1333 1339 1366 1373 1379 1383 1400 1402 1404 1408 1411 1413 1419 1424 1426 1428 1429 1431 1434 1437 1440 1444 1445 1447 1456 1460 1461 2870 2875 2877 2885 2889 2892 2907 2915 2920 2925 2926 2930 2939 2942 2942 2973 2990 2993 3005 3011 3012 3023 3026 3032 3036 3041 3057", "structure_Å": "Ta1 0.00 0.00 1.92; C2 1.58 2.56 3.61; H3 0.86 3.39 3.50; H4 2.25 2.79 4.45; H5 1.01 1.65 3.86; C6 2.39 2.40 2.31; C7 3.19 3.72 2.21; H8 3.85 3.73 1.32; H9 2.53 4.60 2.17; H10 3.84 3.81 3.09; C11 3.44 1.26 2.47; H12 3.28 0.48 1.71; H13 3.38 0.78 3.46; H14 4.46 1.64 2.34; N15 1.44 2.15 1.15; C16 2.48 -1.82 2.60; H17 2.61 -1.84 1.51; H18 2.29 -2.85 2.94; H19 3.43 -1.49 3.07; N20 1.39 -0.94 2.99; C21 1.27 -0.92 4.45; H22 1.10 -1.94 4.84; H23 2.21 -0.55 4.90; H24 0.46 -0.28 4.79; C25 -0.72 -3.06 2.37; H26 0.30 -3.27 2.03; H27 -1.36 -3.91 2.08; H28 -0.73 -2.99 3.47; N29 -1.24 -1.82 1.76; C30 -2.66 -1.71 2.15; H31 -2.77 -1.77 3.25; H32 -3.23 -2.56 1.72; H33 -3.09 -0.77 1.79; C34 -1.77 2.33 2.63; H35 -1.59 3.07 3.43; H36 -1.25 2.67 1.73; H37 -2.86 2.31 2.42; N38 -1.29 1.01 3.04; C39 -1.89 0.61 4.30; H40 -2.99 0.66 4.24; H41 -1.57 1.28 5.11; H42 -1.62 -0.42 4.57; Ta(s) 1.60 0.36 -0.84; Ta(s) -0.81 -1.86 -0.49; N(s) -0.29 0.11 0.00; Ta(s) 1.23 3.54 -0.35"}}, "notes": ["Whatever has over nine atoms other than H is in a wider cell than the rest. Each energy is taken against its own cell's clean slab."], "run_times": ["a search for a fragment's poses with the learned potential PET-MAD (210 atoms): 3,317 s on 16 vCPUs (AMD EPYC).", "a search for a step's saddles with the learned potential PET-MAD (210 atoms): 11,967 s on 16 vCPUs (AMD EPYC).", "rev-vdW-DF2 search for a saddle and its ends in our DFT code, with the learned potential PET-MAD choosing the steps (210 atoms): 17,501 s on 16 vCPUs (Intel Xeon).", "rev-vdW-DF2 relaxation of a slab in our DFT code (168 atoms): 202 s on 16 vCPUs (Intel Xeon).", "a run of our DFT code that needed more memory, 2 runs (168 to 210 atoms): 312 to 1,085 s each on 16 vCPUs (AMD EPYC, Intel Xeon).", "rev-vdW-DF2 single point on a slab in our DFT code, with a search for lower electronic states, 2 runs (168 to 210 atoms): 688 to 890 s each on 32 vCPUs (AMD EPYC).", "r²SCAN+rVV10 single point on a slab in our DFT code, with a search for lower electronic states, 2 runs (168 to 210 atoms): 719 to 1,000 s each on 16 vCPUs (AMD EPYC, Intel Xeon).", "optB88-vdW single point on a slab in our DFT code, with a search for lower electronic states, 2 runs (168 to 210 atoms): 496 to 937 s each on 16 vCPUs (Intel Xeon).", "RPBE single point on a slab in our DFT code, with a search for lower electronic states, 2 runs (168 to 210 atoms): 431 to 520 s each on 16 vCPUs (Intel Xeon).", "rev-vdW-DF2 single point on a slab in our DFT code, with a search for lower electronic states (168 atoms): 192 s on 16 vCPUs (AMD EPYC).", "searches for saddles and their ends with a learned potential, and not DFT (210 atoms): 49 s on one shared H100.", "rev-vdW-DF2 force constants of an adsorbate by finite differences in our DFT code, 7 runs (210 atoms): 3,630 to 5,063 s each on 16 vCPUs (AMD EPYC, Intel Xeon)."]}